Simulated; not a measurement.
{"formula": "C14H30CoN2O16", "space_group": "P-1", "property": "band gap", "method": {"name": "HSE06, without phonons or spin–orbit coupling", "program": "dft", "known_error": "In our tests on 44 magnetic insulators of 3d metals, HSE06 missed the measured gap, mostly an edge of absorption, by 0.7 eV on average, and was usually too wide."}, "notes": ["The least direct gap is taken within one spin.", "Excitations within a partly filled d shell can absorb light far below this gap.", "Coordinates of k are in the reciprocal axes of the conventional cell.", "The remaining notes are on the crystal's structure and ground state.", "r²SCAN+U+rVV10 can choose the wrong magnetic order, or give one to a crystal that really has none."], "caution": "The crystal's structure or ground state is in some doubt; see the notes after the results.", "structure": {"cell": {"a": 6.631, "b": 8.567, "c": 9.851, "alpha": 103.53, "beta": 100.2, "gamma": 105.62}, "sites": [["N", "2i", 0.1739, 0.0521, 0.6289], ["H", "2i", -0.0082, 0.1915, 0.7241], ["H", "2i", -0.0126, 0.4636, 0.8991], ["H", "2i", 0.0806, 0.251, 0.5796], ["H", "2i", 0.1266, 0.9638, 0.6829], ["H", "2i", 0.2054, 0.2801, 0.9508], ["H", "2i", 0.2899, 0.8525, 0.0027], ["H", "2i", 0.219, 0.5483, 0.8875], ["H", "2i", 0.2714, 0.0786, 0.4425], ["H", "2i", 0.3148, 0.9056, 0.4978], ["H", "2i", 0.3524, 0.9946, 0.1574], ["H", "2i", 0.3299, 0.7651, 0.1964], ["H", "2i", 0.3264, 0.1384, 0.6897], ["H", "2i", 0.382, 0.5701, 0.4906], ["H", "2i", 0.3661, 0.6122, 0.2497], ["H", "2i", 0.3779, 0.2117, 0.0218], ["Co", "1a", 0, 0, 0], ["C", "2i", 0.0125, 0.1429, 0.6172], ["C", "2i", 0.055, 0.4152, 0.3795], ["C", "2i", 0.1249, 0.3201, 0.2576], ["C", "2i", 0.1627, 0.6235, 0.6162], ["C", "2i", 0.2008, 0.9745, 0.4839], ["C", "2i", 0.2141, 0.5396, 0.4949], ["C", "2i", 0.3452, 0.7503, 0.7392], ["O", "2i", 0.0228, 0.161, 0.2067], ["O", "2i", 0.1293, 0.451, 0.9108], ["O", "2i", 0.2318, 0.8976, 0.0828], ["O", "2i", 0.2408, 0.1752, 0.9472], ["O", "2i", 0.2772, 0.4002, 0.2171], ["O", "2i", 0.3599, 0.7311, 0.864], ["O", "2i", 0.4127, 0.7373, 0.2735], ["O", "2i", 0.4742, 0.8654, 0.7093]], "relaxed_in": "r²SCAN+U+rVV10 (U = 2.3 eV on Co)", "starting_structure": "a measured one from the Crystallography Open Database"}, "values": {"band_gap_eV": 3.97, "gap_type": "indirect, but nearly direct", "valence_top_at": "zone-boundary point k = (0, 0.5, −0.5)", "conduction_bottom_at": "zone-boundary point k = (0.5, −0.5, 0)", "least_direct_gap_eV": 4.0, "least_direct_gap_at": "zone-boundary point k = (0.5, −0.5, 0)", "sizes_of_the_largest_moments_within_atomic_spheres_μB": {"Co": 2.66}}, "ground_state": {"method": "r²SCAN+U+rVV10", "program": "dft", "energy_above_hull_meV_per_atom": 98, "band_gap_eV": 3.15, "magnetic_order": "ferromagnetic", "kind_of_order_is_decided_in_this_method": false}, "notes_on_the_results": {"notes": ["Both edges belong to the minority spin.", "The remaining notes are on the crystal's structure and ground state.", "Its volume ends 5% smaller and its cell's b ends 6% shorter than in the measured structure from which it began. The calculation leaves out thermal and zero-point expansion.", "The lowest calculated mixture of competing phases rests on the fitted energy of Co, with which that metal's compounds are usually off by 0.1 eV for each of its atoms, and seldom by over 0.3. Alloys and other metal-rich compounds of Co are left out in r²SCAN+U+rVV10, and one of them might lower the mixture.", "The magnetic order is undecided, since the lowest states are too close to rank with confidence."]}, "run_times": {"this_property": ["HSE06 single point with band energies (63 atoms, 12 k-points, bands at 7 k-points, spin-polarised): 2.2 min on 16 vCPUs (AMD EPYC)."]}}